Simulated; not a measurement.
{"formula": "Cr2VTe4", "space_group": "C2/m", "property": "surface energy and work function", "of": {"face": "(1 0 0)", "termination": "half a plane of V, with Te at 1.56 Å beneath it as cut"}, "method": {"name": "r²SCAN on a slab", "program": "dft", "known_error": "In our r²SCAN tests on four faces of Fe and Ni, work functions were 0.25 to 1.0 eV too low, and Fe's mean surface energy matched measurement; other magnets' are untested."}, "notes": ["The slab was started in the crystal's magnetic order, and no other was tried at the face.", "The surface stress is rough: in our test on one face of a metal, it went from 0.8 to 1.9 N/m with the mesh and the thickness.", "The moments are sizes, for each element's outermost atoms, however deep those lie. Each is within a sphere whose radius is about 0.4 of its atom's shortest bond, so a change in that bond at the face changes the value by that alone.", "The cut leaves half of one plane on each side, and a face that ends in a whole plane can have very different values.", "The cut breaks 10.7 V–Te (2.79 to 2.82 Å) bonds per nm², for the two new faces together.", "The slab is bare and stoichiometric. A learned potential (PET-OMat) chose its cut and starting positions, from which r²SCAN relaxed it. A reconstruction may have been missed, and no other thickness was tried.", "The values leave out spin–orbit coupling.", "The remaining notes are on the crystal's structure and ground state.", "r²SCAN can give a metal moments that are too large, or that the real one lacks, and can choose the wrong order."], "structure": {"cell": {"a": 14.278, "b": 4.004, "c": 6.978, "beta": 118.43}, "sites": [["Cr", "4i", 0.2601, 0, 0.2751], ["V", "2a", 0, 0, 0], ["Te", "4i", 0.1244, 0, 0.4524], ["Te", "4i", 0.368, 0, 0.0286]], "relaxed_in": "r²SCAN", "starting_structure": "a calculated one from the Materials Project", "slab": {"atoms": 28, "thickness_A": 12.6, "surface_cell": {"a": 6.98, "b": 8.01, "gamma": 90.0}}}, "values": {"surface_energy_J_per_m2": 0.6, "work_function_eV": 3.91, "tensile_surface_stress_averaged_over_directions_N_per_m": 0.2, "outer_atoms_move_out_from_slab_middle_A": {"V": -0.33}, "moment_within_spheres_of_topmost_atoms_μB": {"V": 2.55, "Cr": 3.3}, "their_moment_within_spheres_in_the_crystal_μB": {"V": 2.45, "Cr": 3.32}}, "ground_state": {"method": "r²SCAN", "program": "dft", "energy_above_hull_meV_per_atom": 2, "magnetic_order": "ferromagnetic"}, "notes_on_the_results": {"notes": ["Another cut of this face gives 0.68 J/m², as the mean of its two sides.", "The remaining notes are on the crystal's structure and ground state.", "An estimate puts this formula's other structure higher. It rests on a stored DFT result in the DFT code's r²SCAN+rVV10, shifted by a fit to the scale of the DFT code's r²SCAN. Only the shift depends on a structure that a learned potential relaxed."]}, "run_times": {"this_property": ["The learned potential PET-OMat, first guess at the structure, which DFT may not use (7 atoms): 8 s on 4 vCPUs (AMD EPYC).", "The learned potential PET-OMat, screening and relaxations of candidate slabs, 3 runs (at most 96 atoms): from 35 s (1 face) to 2.8 min (16 faces) on 16 vCPUs, summing to 4.1 min.", "r²SCAN relaxation in a fixed cell, 5 runs (spin-polarised, cell with vacuum): from 33 s (14 atoms, 45 k-points, 5 steps) to 3.4 min (28 atoms, 25 k-points, 5 steps) on 16 vCPUs (AMD EPYC), summing to 8.5 min.", "r²SCAN single point, 10 runs (spin-polarised): from 57 s (7 atoms, 1,232 k-points) to 3.6 min (28 atoms, 56 k-points, cell with vacuum) on 16 vCPUs (AMD EPYC), summing to 17 min.", "Together these used 7.8 vCPU-hours.", "These runs were for 5 cuts of its faces together."]}}